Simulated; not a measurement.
{"formula": "LaAgAuSn", "space_group": "F-43m", "property": "optical response and colour of a metal", "method": {"name": "r²SCAN", "program": "dft", "known_error": "In our tests on 21 metals, its reflectance near 633 nm missed the measured one by 4 percentage points in the median, but by 19 to 28 in copper, TiN and AuAl₂, and in an earlier test by 38 in VN."}, "notes": ["The spectrum is that of independent particles, without local fields or spin–orbit coupling. The free electrons' damping isn't calculated, but taken as 0.1 eV. The transitions between bands are smeared by 0.1 eV, and their lifetimes, which would smooth peaks and dips, are left out.", "A reflectance is a flat surface's at normal incidence, and the colour is that of its mirror reflection in daylight. They and ε are means over polarisations. The film is free-standing and has that mean ε, and the sunlight is AM1.5G. The sphere is far smaller than the wavelength, and a value for a range is a mean over photon energy. The dip is the lowest clear local minimum from 390 to 750 nm, and its place is only rough.", "r²SCAN puts the filled d bands of Ag and Au too high, so any transitions from them begin too low, in a true metal by some tenths of an eV. r²SCAN misplaces the f levels of La, so the transitions from or to them are unreliable.", "The lowest plasmon is taken as the first energy at which ε₁ rises through zero with an ε₂ under 2, or under 5 if that zero is sharp. The strongest peak of energy loss can lie far higher. Over 8 eV ε₁ often grazes zero, so the plasmon can be many eV wide, and another zero could have counted. Its energy hasn't been tested against measurement."], "structure": {"cell": {"a": 7.216}, "sites": [["La", "4a", 0, 0, 0], ["Ag", "4c", 0.25, 0.25, 0.25], ["Au", "4d", 0.75, 0.75, 0.75], ["Sn", "4b", 0.5, 0.5, 0.5]], "relaxed_in": "r²SCAN", "starting_structure": "a calculated one from the Alexandria database"}, "values": {"unscreened_plasma_energy_of_free_electrons_eV": 5.65, "lowest_plasmon_eV": 12.46, "interband_onset_eV": null, "reflectance_percent": {"450 nm": 45, "550 nm": 52, "633 nm": 68, "650 nm": 71}, "permittivity_at_633_nm": {"ε1": -9.9, "ε2": 9.7}, "dip_in_reflectance": {"wavelength_nm": 390, "reflectance_percent": 39}, "interband_ε2": {"0.5 eV": 42, "0.75 eV": 37, "1 eV": 30, "1.25 eV": 36, "1.5 eV": 30, "2 eV": 9.0, "3 eV": 8.6, "5 eV": 7.2}, "plasmonic_quality_−ε1/ε2_at_633_nm": 1.0, "colour_CIELAB": {"L*": 79, "a*": 5, "b*": 10, "C*": 11}, "sunlight_absorbed_by_an_opaque_piece_percent": 35, "daylight_through_a_10_nm_film_percent": 38, "absorption_of_a_small_sphere_in_water_um2_per_um3": {"400 to 700 nm": 25, "700 to 1350 nm": 3.9}, "mean_interband_ε2_from_800_to_2500_nm": 35}, "ground_state": {"method": "r²SCAN", "program": "dft", "energy_above_hull_meV_per_atom": 140, "magnetic_order": "none"}, "notes_on_the_results": {"notes": ["The mean ε₁ first rises through zero at 3.06 eV, but with an ε₂ of 8.8 that is too damped to count as a plasmon. The lowest zero that is sharp, or has little loss, is the plasmon at 12.46 eV.", "Up to 8 eV, the mean ε₂ of the transitions between bands has local peaks of 42 at 0.5 eV, 38 at 1.3 eV, 11 at 3.7 eV and 5.7 at 7.5 eV. It is already over 1 at 0.3 eV, the lowest energy that is looked at, so no onset is given. A clear window, in which it stays under 1 just above the plasmon, is looked for only where the plasmon lies under 5 eV.", "The absorption of a small sphere of it in water has no strong, clear peak between 0.5 and 5 eV, but rises to 71 μm² per μm³ by 5 eV. The sphere's plasmon needs ε₁ near −3.5 and a small ε₂."]}, "run_times": {"this_property": ["r²SCAN single point with independent-particle optics (4 atoms, 9×9×9 k-mesh, 71 bands, k·p interpolation between the k-points): 30 s on 4 vCPUs (AMD EPYC)."]}}